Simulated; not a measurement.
{"material": "amorphous Zr₆₁Si₃₉ oxide", "nominal_atomic_percent": {"O": 66.67, "Si": 13.0, "Zr": 20.33}, "how_its_cells_were_made": "The learned potential PET-MAD-S 1.6 cooled 6 melts of about 100 atoms (starting temperature 4000 K) at 87 to 89 K/ps, with its pressure corrected to DFT's, to 45% of their starting temperature, and then to 300 K in a few ps. VASP, in r²SCAN+rVV10 without spin, then relaxed each glass's atoms and volume at 0 K. Springs kept the hot anions from pairing. So fast a quench leaves more disorder than a real glass has, and the composition may really crystallise or unmix.", "cell": "Number 2 of 6. One cell's values scatter about the glass's.", "atoms_in_the_cell": {"O": 66, "Si": 13, "Zr": 20}, "structure": {"method": "A learned potential's quench, last relaxed in r²SCAN+rVV10 by our DFT code.", "cubic_cell_side_angstrom": 10.66, "positions_angstrom": {"O": [[8.94, 6.5, 3.91], [6.86, 3.83, 8.94], [3.86, 2.15, 9.27], [1.01, 5.45, 10.48], [1.65, 6.17, 7.79], [0.34, 3.26, 0.68], [5.51, 8.59, 10.42], [9.14, 1.87, 2.51], [2.34, 2.81, 3.57], [0.32, 5.71, 2.16], [3.15, 4.63, 5.45], [3.32, 0.24, 3.33], [7.55, 2.69, 6.78], [5.87, 7.22, 5.96], [4.64, 3.65, 0.51], [0.58, 8.27, 3.19], [8.7, 9.01, 8.4], [5.03, 4.44, 2.96], [2.78, 1.58, 1.24], [9.3, 5.46, 10.25], [7.53, 2.26, 0.62], [5.71, 1.8, 2.58], [2.71, 7.55, 9.96], [9.4, 0.85, 6.85], [8.05, 0.56, 4.39], [2.65, 4.61, 1.63], [0.64, 2.28, 5.58], [3.7, 8.36, 4.91], [4.23, 6.41, 1.26], [9.32, 2.16, 8.93], [0.9, 0.64, 3.09], [8.99, 4.39, 1.64], [1.17, 3.63, 8.78], [7.58, 5.31, 6.64], [6.62, 5.64, 0.75], [5.83, 9.63, 2.09], [2.5, 6.38, 3.57], [3.17, 10.07, 10.18], [3.82, 7.17, 7.7], [1.35, 8.17, 5.83], [9.97, 4.14, 7.15], [5.09, 2.76, 4.9], [8.09, 7.59, 0.75], [8.41, 8.81, 5.77], [0.29, 0.42, 0.09], [2.81, 8.82, 1.89], [7.11, 0.86, 8.64], [5.68, 7.3, 3.41], [0.8, 9.03, 8.41], [8.39, 10.53, 0.49], [7.35, 6.65, 9.04], [4.04, 10.58, 7.69], [0.23, 10.16, 5.2], [5.7, 0.53, 0.16], [5.23, 4.17, 7.0], [9.91, 3.77, 4.05], [6.14, 8.93, 8.01], [9.68, 6.86, 7.06], [0.76, 5.59, 5.31], [6.12, 9.53, 4.75], [3.42, 5.0, 9.42], [8.28, 9.15, 3.08], [0.35, 7.97, 0.71], [1.7, 0.99, 8.24], [7.35, 3.56, 3.66], [3.31, 2.32, 6.73]], "Si": [[7.72, 9.65, 4.56], [10.42, 4.83, 0.83], [4.3, 4.81, 1.58], [4.16, 3.48, 6.0], [8.77, 3.45, 2.91], [7.81, 6.19, 10.49], [8.25, 1.59, 7.76], [6.8, 4.06, 7.34], [3.28, 1.29, 8.0], [5.32, 8.11, 4.75], [2.31, 1.43, 2.8], [5.78, 3.11, 3.5], [2.9, 6.38, 8.83]], "Zr": [[5.95, 7.53, 1.5], [7.16, 0.51, 2.0], [2.06, 6.94, 1.52], [10.63, 5.39, 8.5], [5.92, 2.47, 10.12], [9.56, 1.73, 0.3], [7.3, 9.66, 9.62], [4.27, 8.92, 8.77], [7.4, 7.5, 7.23], [2.61, 6.68, 5.79], [0.36, 2.27, 7.5], [1.89, 9.39, 4.07], [10.1, 1.19, 4.51], [2.46, 3.49, 10.39], [1.54, 4.6, 3.73], [10.31, 8.95, 6.84], [1.21, 9.42, 10.26], [4.08, 10.45, 1.3], [9.41, 5.38, 5.48], [9.55, 7.66, 2.42]]}}, "density": {"method": "The volume that VASP's r²SCAN+rVV10 gave after the learned potential's quench.", "known_error": "It was 4% from the measured density (root mean square) in 45 oxide glasses and dense films.", "g_per_cm3": 4.45}, "thermal_conductivity": {"method": "Calculated by the harmonic theory of Allen and Feldman, in r²SCAN+rVV10 without spin, by our plane-wave PAW DFT code. That relaxed the cell's atoms again at its volume, to 0.003 eV/Å, and found its force constants by perturbation theory, at 500 eV and Γ. They were interpolated to 4×4×4 wavevectors, with the long-ranged forces of the Born charges. A mode's diffusivity sums its couplings to the others by the heat flux, and we gave that sum's delta function a Gaussian's standard deviation of 1.3 meV, which is four spacings of the lower half of the modes. The modes have Bose–Einstein statistics, and the structure is frozen at every temperature. Anharmonicity, the long free paths of sound waves, any electrons' heat and a film's interfaces are left out.", "known_error": "It usually reads low, and it failed its check on films. For about 55 bulk oxide glasses at room temperature, it gave a median 0.8 of the measured value, and 0.65 to 1.1 for eight in ten. About a quarter of those were measured as diffusivities, which we multiplied by our own heat capacities. For 19 oxide and nitride films the median was 0.8 too, but that range was 0.5 to 1.6, and it predicted the changes between one laboratory's films no better than assuming none. In–Zn and In–Ga–Zn oxides read 0.45 to 0.75, and no oxide of Hf or Zr could be checked. Other temperatures are nearly unchecked, and the cold values can be much lower still, as Si₃N₄'s was at 100 K.", "cautions": ["Some of these results are doubtful; see the notes after them."], "at_300_k_w_per_m_k": 0.913, "along_x_y_and_z_at_300_k_w_per_m_k": [0.931, 0.879, 0.93], "by_temperature_w_per_m_k": {"100 K": 0.458, "150 K": 0.635, "200 K": 0.76, "250 K": 0.849, "300 K": 0.913, "400 K": 0.997, "500 K": 1.05, "600 K": 1.08}, "notes_on_the_results": {"cautions": ["In this cell, some interpolated modes away from Γ are imaginary, and are left out."]}}, "dielectric_response": {"method": "Perturbation theory in r²SCAN+rVV10 by our DFT code, on a shifted 2×2×2 mesh, with the ions' part from the harmonic modes at Γ. One soft mode can dominate that part in a cell.", "known_error": "These weren't themselves checked against measurements. In 356 oxide cells both constants were a median 2% above those of a method in VASP, whose static constant erred by about 25% against measured oxides. That one was 1.6 to 1.8 times too high for five of nine films with much La or Zr, and only 0.4 to 0.6 of the four highest measured constants, those of Nb₂O₅, SrTa₂O₆, LaLuO₃ and a bismuth borate.", "electronic_dielectric_constant": 3.83, "static_dielectric_constant": 17.9, "mean_born_charges_e": {"O": -2.21, "Si": 3.55, "Zr": 4.99}}, "run_times": ["r²SCAN+rVV10 relaxation, perturbation theory with a field and Allen–Feldman sums in our DFT code (99 atoms): 533 s on 16 vCPUs (AMD EPYC)."]}